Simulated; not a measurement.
{"material": "amorphous Hf₀.₈La₀.₂O₁.₉ on GaN", "family": "amorphous insulators on GaN and silicon carbide", "design": {"channel": "GaN", "host": "Hf", "guest": "La", "share": 0.2, "nitrogen": 0}, "what": "one periodic stack of amorphous Hf₀.₈La₀.₂O₁.₉ and GaN(0001), with two interfaces", "formula": "Ga120Hf32La8H18N120O85", "method": "Quenched from the melt with the learned potential PET-MAD, and partly relaxed in r²SCAN with the channel's inner planes held. The barriers use this stack's line-up, HSE06 edges for the channel, and dielectric-dependent PBE0 edges for the vibrating glass. The channel is two mirrored halves, whose backs are capped with hydrogen and face each other across a gap.", "check_against_measurements": {"summary": "Barriers for holes were compared with 18 photoemission values from three groups, mostly of simple oxides on GaN. A change of insulator within one group's values was 0.63 eV off, against 1.03 eV for predicting no change, but among the metal oxides alone it was hardly better than predicting no change. Barriers for electrons failed the same check (1.6 eV off, no better than no change), and oxynitrides, the interface's own dipole and the other properties are unchecked.", "properties": {"barrier for holes": {"bar": "missed, with an error in a change of 0.63 eV, where 0.5 was allowed and predicting no change gives 1.03", "least_change_taken_as_resolved": "0.65 eV"}}, "failed": {"barrier for electrons": "an error in a change of 1.63 eV, against a bar of 0.50 and 1.60 for predicting no change"}}, "known_limit": "Against 12 measured cases on GaN and SiC, ten of this method's conduction edges were within about 0.8 eV, as often high as low. MgO's was about 3 eV too low, and that of an oxide of Al and Ti 1.5 eV too high. So a change in the barrier for electrons between insulators was no better than predicting none.", "caveats": ["By our own rule, a cell is partly crystallised if its cations' strongest Bragg peak is over half a perfect crystal's. Glassy ones have 0.15 to 0.4 of it, and some lie between.", "The hybrid's gaps of these glasses can miss those of real films by about 2 eV either way. Silica's is 9.9 eV against a measured 8.9 (Afanas'ev and Stesmans, 2000), and MgO's barriers on GaN are 2.3 eV for holes and 0.1 for electrons, against a measured 1.2 and 2.8 (Supardan and colleagues, 2019)."], "against_photoemission": "This very pair wasn't compared. In the check's HfO₂ on GaN, the barrier for holes is 0.31 eV above the median of 2 series of measurements (whose values span 1.3 eV). This design may miss by another amount.", "quench_ps": 13.8, "partly_crystallised": false, "strongest_bragg_peak_of_the_cations": 0.235, "barriers_ev": {"electrons": 1.585, "holes": 1.48}, "r2scan_gap_at_one_k_point_ev": 2.383, "largest_force_left_ev_angstrom": 0.04, "structure_from_learned_potential": {"lattice_angstrom": [[9.567, 5.524, 0.0], [-9.567, 5.524, 0.0], [0.0, 0.0, 46.813]], "sites_fractional": [["Ga", 0.0017, 0.5014, 0.6], ["Ga", 0.172, 0.8398, 0.6007], ["Ga", 0.0046, 0.0048, 0.5999], ["Ga", 0.1693, 0.334, 0.5983], ["Ga", 0.337, 0.6686, 0.5997], ["Ga", 0.3377, 0.1682, 0.5987], ["Ga", 0.4983, 0.4992, 0.599], ["Ga", 0.6729, 0.8386, 0.5996], ["Ga", 0.5008, 0.0013, 0.601], ["Ga", 0.6666, 0.3351, 0.5979], ["Ga", 0.8396, 0.6718, 0.5987], ["Ga", 0.8335, 0.1695, 0.5986], ["N", 0.1695, 0.6703, 0.5868], ["N", 0.3377, 0.0021, 0.5857], ["N", 0.171, 0.1689, 0.5854], ["N", 0.3342, 0.502, 0.5852], ["N", 0.5044, 0.8374, 0.5864], ["N", 0.501, 0.3353, 0.5847], ["N", 0.6678, 0.6686, 0.5868], ["N", 0.8367, 0.0037, 0.5854], ["N", 0.6657, 0.1665, 0.5856], ["N", 0.836, 0.5017, 0.5856], ["N", 0.0058, 0.8391, 0.5858], ["N", 0.0019, 0.3347, 0.5859], ["Ga", 0.1671, 0.6674, 0.5446], ["Ga", 0.3341, 1.0, 0.5441], ["Ga", 0.1671, 0.1666, 0.5439], ["Ga", 0.3336, 0.5005, 0.5437], ["Ga", 0.5008, 0.8343, 0.5444], ["Ga", 0.4999, 0.3334, 0.5435], ["Ga", 0.6667, 0.667, 0.5443], ["Ga", 0.8338, 0.0003, 0.5439], ["Ga", 0.6659, 0.1659, 0.5439], ["Ga", 0.834, 0.5002, 0.5439], ["Ga", 0.0014, 0.8346, 0.5441], ["Ga", 0.0002, 0.3336, 0.5439], ["N", 0.0, 0.5, 0.5302], ["N", 0.1667, 0.8333, 0.5302], ["N", 0.0, 0.0, 0.5302], ["N", 0.1667, 0.3333, 0.5302], ["N", 0.3333, 0.6667, 0.5302], ["N", 0.3333, 0.1667, 0.5302], ["N", 0.5, 0.5, 0.5302], ["N", 0.6667, 0.8333, 0.5302], ["N", 0.5, 0.0, 0.5302], ["N", 0.6667, 0.3333, 0.5302], ["N", 0.8333, 0.6667, 0.5302], ["N", 0.8333, 0.1667, 0.5302], ["Ga", 0.0, 0.5, 0.4884], ["Ga", 0.1667, 0.8333, 0.4884], ["Ga", 0.0, 0.0, 0.4884], ["Ga", 0.1667, 0.3333, 0.4884], ["Ga", 0.3333, 0.6667, 0.4884], ["Ga", 0.3333, 0.1667, 0.4884], ["Ga", 0.5, 0.5, 0.4884], ["Ga", 0.6667, 0.8333, 0.4884], ["Ga", 0.5, 0.0, 0.4884], ["Ga", 0.6667, 0.3333, 0.4884], ["Ga", 0.8333, 0.6667, 0.4884], ["Ga", 0.8333, 0.1667, 0.4884], ["N", 0.1667, 0.6667, 0.4747], ["N", 0.3333, 1.0, 0.4747], ["N", 0.1667, 0.1667, 0.4747], ["N", 0.3333, 0.5, 0.4747], ["N", 0.5, 0.8333, 0.4747], ["N", 0.5, 0.3333, 0.4747], ["N", 0.6667, 0.6667, 0.4747], ["N", 0.8333, 1.0, 0.4747], ["N", 0.6667, 0.1667, 0.4747], ["N", 0.8333, 0.5, 0.4747], ["N", 0.0, 0.8333, 0.4747], ["N", 1.0, 0.3333, 0.4747], ["Ga", 0.1667, 0.6667, 0.4329], ["Ga", 0.3333, 1.0, 0.4329], ["Ga", 0.1667, 0.1667, 0.4329], ["Ga", 0.3333, 0.5, 0.4329], ["Ga", 0.5, 0.8333, 0.4329], ["Ga", 0.5, 0.3333, 0.4329], ["Ga", 0.6667, 0.6667, 0.4329], ["Ga", 0.8333, 1.0, 0.4329], ["Ga", 0.6667, 0.1667, 0.4329], ["Ga", 0.8333, 0.5, 0.4329], ["Ga", 0.0, 0.8333, 0.4329], ["Ga", 1.0, 0.3333, 0.4329], ["N", 0.0, 0.5, 0.4192], ["N", 0.1667, 0.8333, 0.4192], ["N", 0.0, 0.0, 0.4192], ["N", 0.1667, 0.3333, 0.4192], ["N", 0.3333, 0.6667, 0.4192], ["N", 0.3333, 0.1667, 0.4192], ["N", 0.5, 0.5, 0.4192], ["N", 0.6667, 0.8333, 0.4192], ["N", 0.5, 0.0, 0.4192], ["N", 0.6667, 0.3333, 0.4192], ["N", 0.8333, 0.6667, 0.4192], ["N", 0.8333, 0.1667, 0.4192], ["Ga", 0.0, 0.5, 0.3774], ["Ga", 0.1667, 0.8333, 0.3774], ["Ga", 0.0, 0.0, 0.3774], ["Ga", 0.1667, 0.3333, 0.3774], ["Ga", 0.3333, 0.6667, 0.3774], ["Ga", 0.3333, 0.1667, 0.3774], ["Ga", 0.5, 0.5, 0.3774], ["Ga", 0.6667, 0.8333, 0.3774], ["Ga", 0.5, 0.0, 0.3774], ["Ga", 0.6667, 0.3333, 0.3774], ["Ga", 0.8333, 0.6667, 0.3774], ["Ga", 0.8333, 0.1667, 0.3774], ["N", 0.1667, 0.6667, 0.3638], ["N", 0.3333, 1.0, 0.3638], ["N", 0.1667, 0.1667, 0.3638], ["N", 0.3333, 0.5, 0.3638], ["N", 0.5, 0.8333, 0.3638], ["N", 0.5, 0.3333, 0.3638], ["N", 0.6667, 0.6667, 0.3638], ["N", 0.8333, 1.0, 0.3638], ["N", 0.6667, 0.1667, 0.3638], ["N", 0.8333, 0.5, 0.3638], ["N", 0.0, 0.8333, 0.3638], ["N", 1.0, 0.3333, 0.3638], ["H", 0.3333, 1.0, 0.342], ["H", 0.1667, 0.1667, 0.342], ["H", 0.3333, 0.5, 0.342], ["H", 0.5, 0.8333, 0.342], ["H", 0.6667, 0.6667, 0.342], ["H", 0.6667, 0.1667, 0.342], ["H", 0.8333, 0.5, 0.342], ["H", 0.0, 0.8333, 0.342], ["H", 1.0, 0.3333, 0.342], ["Ga", 0.9991, 0.4974, 0.0013], ["Ga", 0.1618, 0.8299, 0.0009], ["Ga", 0.9926, 0.9952, 0.0013], ["Ga", 0.1633, 0.3304, 0.0004], ["Ga", 0.3317, 0.6631, 0.0013], ["Ga", 0.3231, 0.1592, 0.001], ["Ga", 0.4957, 0.492, 0.9993], ["Ga", 0.6628, 0.8258, 0.999], ["Ga", 0.4952, 0.9993, 0.999], ["Ga", 0.6674, 0.3335, 0.0], ["Ga", 0.8301, 0.6634, 0.0007], ["Ga", 0.8299, 0.163, 0.999], ["N", 0.1655, 0.6636, 0.0143], ["N", 0.3292, 0.9966, 0.0143], ["N", 0.1592, 0.163, 0.0144], ["N", 0.3308, 0.4959, 0.0138], ["N", 0.4994, 0.8331, 0.0128], ["N", 0.4957, 0.3262, 0.013], ["N", 0.6618, 0.6596, 0.0138], ["N", 0.8253, 0.9947, 0.0135], ["N", 0.6634, 0.1644, 0.0127], ["N", 0.8327, 0.4987, 0.0142], ["N", 0.9958, 0.8303, 0.0142], ["N", 0.9959, 0.3288, 0.0138], ["Ga", 0.1667, 0.6663, 0.0558], ["Ga", 0.3333, 0.9997, 0.0556], ["Ga", 0.1658, 0.1664, 0.0558], ["Ga", 0.3332, 0.4993, 0.0555], ["Ga", 0.5007, 0.834, 0.055], ["Ga", 0.4997, 0.3327, 0.0551], ["Ga", 0.666, 0.6658, 0.0553], ["Ga", 0.8319, 0.9994, 0.0552], ["Ga", 0.6663, 0.1663, 0.0549], ["Ga", 0.8333, 0.5, 0.0557], ["Ga", 0.9996, 0.833, 0.0557], ["Ga", 0.9994, 0.3324, 0.0554], ["N", 0.0, 0.5, 0.0692], ["N", 0.1667, 0.8333, 0.0692], ["N", 0.0, 0.0, 0.0692], ["N", 0.1667, 0.3333, 0.0692], ["N", 0.3333, 0.6667, 0.0692], ["N", 0.3333, 0.1667, 0.0692], ["N", 0.5, 0.5, 0.0692], ["N", 0.6667, 0.8333, 0.0692], ["N", 0.5, 0.0, 0.0692], ["N", 0.6667, 0.3333, 0.0692], ["N", 0.8333, 0.6667, 0.0692], ["N", 0.8333, 0.1667, 0.0692], ["Ga", 0.0, 0.5, 0.111], ["Ga", 0.1667, 0.8333, 0.111], ["Ga", 0.0, 0.0, 0.111], ["Ga", 0.1667, 0.3333, 0.111], ["Ga", 0.3333, 0.6667, 0.111], ["Ga", 0.3333, 0.1667, 0.111], ["Ga", 0.5, 0.5, 0.111], ["Ga", 0.6667, 0.8333, 0.111], ["Ga", 0.5, 0.0, 0.111], ["Ga", 0.6667, 0.3333, 0.111], ["Ga", 0.8333, 0.6667, 0.111], ["Ga", 0.8333, 0.1667, 0.111], ["N", 0.1667, 0.6667, 0.1246], ["N", 0.3333, 1.0, 0.1246], ["N", 0.1667, 0.1667, 0.1246], ["N", 0.3333, 0.5, 0.1246], ["N", 0.5, 0.8333, 0.1246], ["N", 0.5, 0.3333, 0.1246], ["N", 0.6667, 0.6667, 0.1246], ["N", 0.8333, 1.0, 0.1246], ["N", 0.6667, 0.1667, 0.1246], ["N", 0.8333, 0.5, 0.1246], ["N", 0.0, 0.8333, 0.1246], ["N", 1.0, 0.3333, 0.1246], ["Ga", 0.1667, 0.6667, 0.1664], ["Ga", 0.3333, 1.0, 0.1664], ["Ga", 0.1667, 0.1667, 0.1664], ["Ga", 0.3333, 0.5, 0.1664], ["Ga", 0.5, 0.8333, 0.1664], ["Ga", 0.5, 0.3333, 0.1664], ["Ga", 0.6667, 0.6667, 0.1664], ["Ga", 0.8333, 1.0, 0.1664], ["Ga", 0.6667, 0.1667, 0.1664], ["Ga", 0.8333, 0.5, 0.1664], ["Ga", 0.0, 0.8333, 0.1664], ["Ga", 1.0, 0.3333, 0.1664], ["N", 0.0, 0.5, 0.1801], ["N", 0.1667, 0.8333, 0.1801], ["N", 0.0, 0.0, 0.1801], ["N", 0.1667, 0.3333, 0.1801], ["N", 0.3333, 0.6667, 0.1801], ["N", 0.3333, 0.1667, 0.1801], ["N", 0.5, 0.5, 0.1801], ["N", 0.6667, 0.8333, 0.1801], ["N", 0.5, 0.0, 0.1801], ["N", 0.6667, 0.3333, 0.1801], ["N", 0.8333, 0.6667, 0.1801], ["N", 0.8333, 0.1667, 0.1801], ["Ga", 0.0, 0.5, 0.2219], ["Ga", 0.1667, 0.8333, 0.2219], ["Ga", 0.0, 0.0, 0.2219], ["Ga", 0.1667, 0.3333, 0.2219], ["Ga", 0.3333, 0.6667, 0.2219], ["Ga", 0.3333, 0.1667, 0.2219], ["Ga", 0.5, 0.5, 0.2219], ["Ga", 0.6667, 0.8333, 0.2219], ["Ga", 0.5, 0.0, 0.2219], ["Ga", 0.6667, 0.3333, 0.2219], ["Ga", 0.8333, 0.6667, 0.2219], ["Ga", 0.8333, 0.1667, 0.2219], ["N", 0.1667, 0.6667, 0.2356], ["N", 0.3333, 1.0, 0.2356], ["N", 0.1667, 0.1667, 0.2356], ["N", 0.3333, 0.5, 0.2356], ["N", 0.5, 0.8333, 0.2356], ["N", 0.5, 0.3333, 0.2356], ["N", 0.6667, 0.6667, 0.2356], ["N", 0.8333, 1.0, 0.2356], ["N", 0.6667, 0.1667, 0.2356], ["N", 0.8333, 0.5, 0.2356], ["N", 0.0, 0.8333, 0.2356], ["N", 1.0, 0.3333, 0.2356], ["H", 0.3333, 1.0, 0.2574], ["H", 0.1667, 0.1667, 0.2574], ["H", 0.3333, 0.5, 0.2574], ["H", 0.5, 0.8333, 0.2574], ["H", 0.6667, 0.6667, 0.2574], ["H", 0.6667, 0.1667, 0.2574], ["H", 0.8333, 0.5, 0.2574], ["H", 0.0, 0.8333, 0.2574], ["H", 1.0, 0.3333, 0.2574], ["O", 0.7601, 0.3645, 0.6896], ["O", 0.0131, 0.4972, 0.6394], ["O", 0.2728, 0.8047, 0.8118], ["O", 0.4998, 0.1665, 0.8674], ["O", 0.2882, 0.9007, 0.902], ["Hf", 0.3297, 0.3163, 0.6629], ["O", 0.4207, 0.8431, 0.698], ["O", 0.1335, 0.7689, 0.7581], ["O", 0.3436, 0.6684, 0.961], ["O", 0.0392, 0.2395, 0.9118], ["O", 0.8182, 0.1714, 0.6387], ["Hf", 0.8587, 0.1403, 0.8347], ["O", 0.9966, 0.028, 0.6383], ["O", 0.1449, 0.7071, 0.8605], ["Hf", 0.0687, 0.3584, 0.7853], ["O", 0.368, 0.6756, 0.6383], ["La", 0.5312, 0.2917, 0.732], ["Hf", 0.5814, 0.9856, 0.725], ["Hf", 0.8437, 0.8241, 0.9345], ["O", 0.6596, 0.7853, 0.9599], ["Hf", 0.1086, 0.429, 0.6666], ["O", 0.1058, 0.9028, 0.802], ["O", 0.818, 0.299, 0.8461], ["O", 0.296, 0.2253, 0.9082], ["O", 0.5703, 0.7006, 0.691], ["O", 0.1524, 0.3223, 0.9605], ["O", 0.3029, 0.5593, 0.8525], ["O", 0.2799, 0.4562, 0.7966], ["Hf", 0.3806, 0.989, 0.8477], ["La", 0.7292, 0.3671, 0.8028], ["O", 0.3202, 0.623, 0.7403], ["O", 0.2463, 0.3955, 0.6925], ["La", 0.7146, 0.7493, 0.7965], ["Hf", 0.4198, 0.5397, 0.7212], ["O", 0.4782, 0.4803, 0.96], ["O", 0.9007, 0.6898, 0.9078], ["Hf", 0.4868, 0.6312, 0.9373], ["O", 0.7304, 0.042, 0.8666], ["O", 0.6917, 0.1858, 0.7367], ["Hf", 0.2382, 0.7313, 0.7234], ["O", 0.5466, 0.3867, 0.7851], ["O", 0.4842, 0.4689, 0.6382], ["O", 0.6912, 0.867, 0.6402], ["Hf", 0.6667, 0.1894, 0.6634], ["La", 0.681, 0.5275, 0.6663], ["O", 0.6846, 0.3595, 0.9604], ["O", 0.4985, 0.1284, 0.6915], ["O", 0.6907, 0.4536, 0.8495], ["O", 0.8558, 0.6761, 0.6375], ["O", 0.9333, 0.7352, 0.8525], ["Hf", 0.6967, 0.2979, 0.8766], ["Hf", 0.509, 0.8124, 0.6636], ["Hf", 0.3239, 0.6452, 0.8136], ["Hf", 0.312, 0.0151, 0.6701], ["O", 0.0898, 0.539, 0.8046], ["Hf", 0.7496, 0.7902, 0.7217], ["O", 0.4853, 0.4039, 0.6948], ["O", 0.0272, 0.3366, 0.745], ["O", 0.7772, 0.9479, 0.9125], ["Hf", 0.1378, 0.1465, 0.9365], ["O", 0.4652, 0.9968, 0.9595], ["O", 0.4474, 0.8468, 0.8586], ["Hf", 0.2892, 0.6805, 0.8829], ["O", 0.4037, 0.9231, 0.7483], ["O", 0.8713, 0.237, 0.7972], ["Hf", 0.9217, 0.6551, 0.7492], ["O", 0.8276, 0.1599, 0.9599], ["O", 0.6764, 0.9003, 0.7433], ["O", 0.2949, 0.5072, 0.9091], ["Hf", 0.0564, 0.7082, 0.8197], ["Hf", 0.1032, 0.437, 0.9316], ["Hf", 0.0906, 0.839, 0.8862], ["O", 0.1866, 0.6093, 0.6858], ["O", 0.995, 0.4911, 0.9615], ["Hf", 0.8751, 0.3575, 0.723], ["O", 0.9056, 0.3786, 0.9121], ["La", 0.0246, 0.6881, 0.6699], ["O", 0.2437, 0.1403, 0.6893], ["O", 0.6492, 0.6791, 0.9081], ["O", 0.6768, 0.0182, 0.6845], ["Hf", 0.3443, 0.3113, 0.7863], ["O", 0.2872, 0.1453, 0.962], ["O", 0.1908, 0.8639, 0.6401], ["O", 0.4478, 0.0681, 0.8098], ["O", 0.0124, 0.5732, 0.7221], ["O", 0.0386, 0.9587, 0.9114], ["O", 0.2892, 0.2272, 0.8261], ["O", 0.1887, 0.9825, 0.8549], ["O", 0.1582, 0.6362, 0.9169], ["La", 0.4795, 0.2042, 0.9315], ["O", 0.8803, 0.6183, 0.795], ["Hf", 0.8554, 0.0314, 0.6619], ["O", 0.9732, 0.9859, 0.9616], ["Hf", 0.7478, 0.6187, 0.8741], ["O", 0.8965, 0.9699, 0.6995], ["O", 0.1834, 0.3398, 0.6384], ["Hf", 0.8201, 0.1484, 0.9197], ["O", 0.5144, 0.7401, 0.802], ["O", 0.8382, 0.6646, 0.9606], ["O", 0.0512, 0.2023, 0.8462], ["O", 0.596, 0.6116, 0.7433], ["O", 0.6879, 0.4371, 0.9048], ["Hf", 0.2981, 0.9534, 0.779], ["Hf", 0.6265, 0.8473, 0.8803], ["O", 0.3372, 0.1643, 0.6386], ["La", 0.2643, 0.3313, 0.8698], ["O", 0.9585, 0.2713, 0.69], ["Hf", 0.3122, 0.8235, 0.9406], ["O", 0.7862, 0.4404, 0.7513], ["O", 0.319, 0.1323, 0.7641], ["O", 0.6513, 0.1598, 0.9101], ["O", 0.3306, 0.3562, 0.7437], ["O", 0.8756, 0.9756, 0.8177], ["O", 0.6685, 0.7281, 0.8541], ["O", 0.1064, 0.1857, 0.7845], ["O", 0.19, 0.8658, 0.6984], ["O", 0.8701, 0.8076, 0.756], ["Hf", 0.09, 0.0613, 0.8192], ["O", 0.4984, 0.0002, 0.6421], ["Hf", 0.8424, 0.5043, 0.937], ["La", 0.1066, 0.1797, 0.7234], ["O", 0.8371, 0.6694, 0.7077], ["O", 0.6538, 0.3234, 0.6372], ["O", 0.4643, 0.7818, 0.9103], ["O", 0.1629, 0.8163, 0.9622]]}, "structure_after_r2scan": {"lattice_angstrom": [[9.567, 5.524, 0.0], [-9.567, 5.524, 0.0], [0.0, 0.0, 46.813]], "sites_fractional": [["Ga", 0.004, 0.5016, 0.6], ["Ga", 0.1734, 0.8408, 0.6004], ["Ga", 0.0058, 0.0058, 0.5997], ["Ga", 0.1715, 0.3348, 0.5984], ["Ga", 0.3393, 0.6696, 0.5998], ["Ga", 0.3392, 0.1689, 0.5987], ["Ga", 0.5005, 0.5001, 0.5992], ["Ga", 0.6752, 0.84, 0.5997], ["Ga", 0.5021, 0.0014, 0.601], ["Ga", 0.6679, 0.3354, 0.5979], ["Ga", 0.8414, 0.6721, 0.5987], ["Ga", 0.8352, 0.1703, 0.5986], ["N", 0.1713, 0.6712, 0.5868], ["N", 0.3395, 0.0031, 0.5856], ["N", 0.1727, 0.1697, 0.5854], ["N", 0.3363, 0.5028, 0.5853], ["N", 0.5065, 0.8381, 0.5863], ["N", 0.5027, 0.3361, 0.5847], ["N", 0.6699, 0.6697, 0.5868], ["N", 0.8382, 0.0049, 0.5853], ["N", 0.6672, 0.167, 0.5856], ["N", 0.8379, 0.5018, 0.5856], ["N", 0.007, 0.8401, 0.5857], ["N", 0.0041, 0.3352, 0.5859], ["Ga", 0.1674, 0.6676, 0.5447], ["Ga", 0.3344, 0.0002, 0.5441], ["Ga", 0.1673, 0.1668, 0.5439], ["Ga", 0.3338, 0.5006, 0.5439], ["Ga", 0.5011, 0.8345, 0.5445], ["Ga", 0.5, 0.3336, 0.5436], ["Ga", 0.6669, 0.6671, 0.5444], ["Ga", 0.8339, 0.0005, 0.5439], ["Ga", 0.666, 0.1659, 0.544], ["Ga", 0.8342, 0.5002, 0.544], ["Ga", 0.0015, 0.8347, 0.5441], ["Ga", 0.0005, 0.3337, 0.544], ["N", 0.0, 0.5, 0.5302], ["N", 0.1667, 0.8333, 0.5302], ["N", 0.0, 0.0, 0.5302], ["N", 0.1667, 0.3333, 0.5302], ["N", 0.3333, 0.6667, 0.5302], ["N", 0.3333, 0.1667, 0.5302], ["N", 0.5, 0.5, 0.5302], ["N", 0.6667, 0.8333, 0.5302], ["N", 0.5, 0.0, 0.5302], ["N", 0.6667, 0.3333, 0.5302], ["N", 0.8333, 0.6667, 0.5302], ["N", 0.8333, 0.1667, 0.5302], ["Ga", 0.0, 0.5, 0.4884], ["Ga", 0.1667, 0.8333, 0.4884], ["Ga", 0.0, 0.0, 0.4884], ["Ga", 0.1667, 0.3333, 0.4884], ["Ga", 0.3333, 0.6667, 0.4884], ["Ga", 0.3333, 0.1667, 0.4884], ["Ga", 0.5, 0.5, 0.4884], ["Ga", 0.6667, 0.8333, 0.4884], ["Ga", 0.5, 0.0, 0.4884], ["Ga", 0.6667, 0.3333, 0.4884], ["Ga", 0.8333, 0.6667, 0.4884], ["Ga", 0.8333, 0.1667, 0.4884], ["N", 0.1667, 0.6667, 0.4747], ["N", 0.3333, 1.0, 0.4747], ["N", 0.1667, 0.1667, 0.4747], ["N", 0.3333, 0.5, 0.4747], ["N", 0.5, 0.8333, 0.4747], ["N", 0.5, 0.3333, 0.4747], ["N", 0.6667, 0.6667, 0.4747], ["N", 0.8333, 1.0, 0.4747], ["N", 0.6667, 0.1667, 0.4747], ["N", 0.8333, 0.5, 0.4747], ["N", 0.0, 0.8333, 0.4747], ["N", 1.0, 0.3333, 0.4747], ["Ga", 0.1667, 0.6667, 0.4329], ["Ga", 0.3333, 1.0, 0.4329], ["Ga", 0.1667, 0.1667, 0.4329], ["Ga", 0.3333, 0.5, 0.4329], ["Ga", 0.5, 0.8333, 0.4329], ["Ga", 0.5, 0.3333, 0.4329], ["Ga", 0.6667, 0.6667, 0.4329], ["Ga", 0.8333, 1.0, 0.4329], ["Ga", 0.6667, 0.1667, 0.4329], ["Ga", 0.8333, 0.5, 0.4329], ["Ga", 0.0, 0.8333, 0.4329], ["Ga", 1.0, 0.3333, 0.4329], ["N", 0.0, 0.5, 0.4192], ["N", 0.1667, 0.8333, 0.4192], ["N", 0.0, 0.0, 0.4192], ["N", 0.1667, 0.3333, 0.4192], ["N", 0.3333, 0.6667, 0.4192], ["N", 0.3333, 0.1667, 0.4192], ["N", 0.5, 0.5, 0.4192], ["N", 0.6667, 0.8333, 0.4192], ["N", 0.5, 0.0, 0.4192], ["N", 0.6667, 0.3333, 0.4192], ["N", 0.8333, 0.6667, 0.4192], ["N", 0.8333, 0.1667, 0.4192], ["Ga", 0.0, 0.5, 0.3774], ["Ga", 0.1667, 0.8333, 0.3774], ["Ga", 0.0, 0.0, 0.3774], ["Ga", 0.1667, 0.3333, 0.3774], ["Ga", 0.3333, 0.6667, 0.3774], ["Ga", 0.3333, 0.1667, 0.3774], ["Ga", 0.5, 0.5, 0.3774], ["Ga", 0.6667, 0.8333, 0.3774], ["Ga", 0.5, 0.0, 0.3774], ["Ga", 0.6667, 0.3333, 0.3774], ["Ga", 0.8333, 0.6667, 0.3774], ["Ga", 0.8333, 0.1667, 0.3774], ["N", 0.1667, 0.6667, 0.3638], ["N", 0.3333, 1.0, 0.3638], ["N", 0.1667, 0.1667, 0.3638], ["N", 0.3333, 0.5, 0.3638], ["N", 0.5, 0.8333, 0.3638], ["N", 0.5, 0.3333, 0.3638], ["N", 0.6667, 0.6667, 0.3638], ["N", 0.8333, 1.0, 0.3638], ["N", 0.6667, 0.1667, 0.3638], ["N", 0.8333, 0.5, 0.3638], ["N", 0.0, 0.8333, 0.3638], ["N", 1.0, 0.3333, 0.3638], ["H", 0.3333, 1.0, 0.342], ["H", 0.1667, 0.1667, 0.342], ["H", 0.3333, 0.5, 0.342], ["H", 0.5, 0.8333, 0.342], ["H", 0.6667, 0.6667, 0.342], ["H", 0.6667, 0.1667, 0.342], ["H", 0.8333, 0.5, 0.342], ["H", 0.0, 0.8333, 0.342], ["H", 1.0, 0.3333, 0.342], ["Ga", 0.9992, 0.4989, 0.0008], ["Ga", 0.1616, 0.8306, 0.0007], ["Ga", 0.9928, 0.9964, 0.0017], ["Ga", 0.1628, 0.3321, 0.9999], ["Ga", 0.33, 0.663, 0.0007], ["Ga", 0.323, 0.1605, 0.0008], ["Ga", 0.4956, 0.493, 0.9993], ["Ga", 0.6618, 0.826, 0.9995], ["Ga", 0.4946, 0.9997, 0.9988], ["Ga", 0.6668, 0.3338, 0.9996], ["Ga", 0.8296, 0.6639, 0.001], ["Ga", 0.83, 0.1641, 0.9978], ["N", 0.1652, 0.6645, 0.0142], ["N", 0.3289, 0.9977, 0.0141], ["N", 0.1595, 0.165, 0.0142], ["N", 0.3306, 0.497, 0.0136], ["N", 0.4976, 0.8328, 0.0126], ["N", 0.4958, 0.3271, 0.0129], ["N", 0.6615, 0.66, 0.0141], ["N", 0.8249, 0.9962, 0.0133], ["N", 0.6638, 0.1648, 0.0123], ["N", 0.8324, 0.4987, 0.014], ["N", 0.996, 0.8311, 0.0143], ["N", 0.9954, 0.3299, 0.0134], ["Ga", 0.1666, 0.6664, 0.0557], ["Ga", 0.3332, 0.9998, 0.0555], ["Ga", 0.1659, 0.1669, 0.0557], ["Ga", 0.3331, 0.4995, 0.0553], ["Ga", 0.5001, 0.8338, 0.0549], ["Ga", 0.4997, 0.3328, 0.055], ["Ga", 0.6659, 0.6657, 0.0554], ["Ga", 0.8317, 0.9998, 0.0551], ["Ga", 0.6665, 0.1663, 0.0546], ["Ga", 0.8333, 0.4999, 0.0556], ["Ga", 0.9997, 0.833, 0.0558], ["Ga", 0.9992, 0.3325, 0.0551], ["N", 0.0, 0.5, 0.0692], ["N", 0.1667, 0.8333, 0.0692], ["N", 0.0, 0.0, 0.0692], ["N", 0.1667, 0.3333, 0.0692], ["N", 0.3333, 0.6667, 0.0692], ["N", 0.3333, 0.1667, 0.0692], ["N", 0.5, 0.5, 0.0692], ["N", 0.6667, 0.8333, 0.0692], ["N", 0.5, 0.0, 0.0692], ["N", 0.6667, 0.3333, 0.0692], ["N", 0.8333, 0.6667, 0.0692], ["N", 0.8333, 0.1667, 0.0692], ["Ga", 0.0, 0.5, 0.111], ["Ga", 0.1667, 0.8333, 0.111], ["Ga", 0.0, 0.0, 0.111], ["Ga", 0.1667, 0.3333, 0.111], ["Ga", 0.3333, 0.6667, 0.111], ["Ga", 0.3333, 0.1667, 0.111], ["Ga", 0.5, 0.5, 0.111], ["Ga", 0.6667, 0.8333, 0.111], ["Ga", 0.5, 0.0, 0.111], ["Ga", 0.6667, 0.3333, 0.111], ["Ga", 0.8333, 0.6667, 0.111], ["Ga", 0.8333, 0.1667, 0.111], ["N", 0.1667, 0.6667, 0.1246], ["N", 0.3333, 1.0, 0.1246], ["N", 0.1667, 0.1667, 0.1246], ["N", 0.3333, 0.5, 0.1246], ["N", 0.5, 0.8333, 0.1246], ["N", 0.5, 0.3333, 0.1246], ["N", 0.6667, 0.6667, 0.1246], ["N", 0.8333, 1.0, 0.1246], ["N", 0.6667, 0.1667, 0.1246], ["N", 0.8333, 0.5, 0.1246], ["N", 0.0, 0.8333, 0.1246], ["N", 1.0, 0.3333, 0.1246], ["Ga", 0.1667, 0.6667, 0.1664], ["Ga", 0.3333, 1.0, 0.1664], ["Ga", 0.1667, 0.1667, 0.1664], ["Ga", 0.3333, 0.5, 0.1664], ["Ga", 0.5, 0.8333, 0.1664], ["Ga", 0.5, 0.3333, 0.1664], ["Ga", 0.6667, 0.6667, 0.1664], ["Ga", 0.8333, 1.0, 0.1664], ["Ga", 0.6667, 0.1667, 0.1664], ["Ga", 0.8333, 0.5, 0.1664], ["Ga", 0.0, 0.8333, 0.1664], ["Ga", 1.0, 0.3333, 0.1664], ["N", 0.0, 0.5, 0.1801], ["N", 0.1667, 0.8333, 0.1801], ["N", 0.0, 0.0, 0.1801], ["N", 0.1667, 0.3333, 0.1801], ["N", 0.3333, 0.6667, 0.1801], ["N", 0.3333, 0.1667, 0.1801], ["N", 0.5, 0.5, 0.1801], ["N", 0.6667, 0.8333, 0.1801], ["N", 0.5, 0.0, 0.1801], ["N", 0.6667, 0.3333, 0.1801], ["N", 0.8333, 0.6667, 0.1801], ["N", 0.8333, 0.1667, 0.1801], ["Ga", 0.0, 0.5, 0.2219], ["Ga", 0.1667, 0.8333, 0.2219], ["Ga", 0.0, 0.0, 0.2219], ["Ga", 0.1667, 0.3333, 0.2219], ["Ga", 0.3333, 0.6667, 0.2219], ["Ga", 0.3333, 0.1667, 0.2219], ["Ga", 0.5, 0.5, 0.2219], ["Ga", 0.6667, 0.8333, 0.2219], ["Ga", 0.5, 0.0, 0.2219], ["Ga", 0.6667, 0.3333, 0.2219], ["Ga", 0.8333, 0.6667, 0.2219], ["Ga", 0.8333, 0.1667, 0.2219], ["N", 0.1667, 0.6667, 0.2356], ["N", 0.3333, 1.0, 0.2356], ["N", 0.1667, 0.1667, 0.2356], ["N", 0.3333, 0.5, 0.2356], ["N", 0.5, 0.8333, 0.2356], ["N", 0.5, 0.3333, 0.2356], ["N", 0.6667, 0.6667, 0.2356], ["N", 0.8333, 1.0, 0.2356], ["N", 0.6667, 0.1667, 0.2356], ["N", 0.8333, 0.5, 0.2356], ["N", 0.0, 0.8333, 0.2356], ["N", 1.0, 0.3333, 0.2356], ["H", 0.3333, 1.0, 0.2574], ["H", 0.1667, 0.1667, 0.2574], ["H", 0.3333, 0.5, 0.2574], ["H", 0.5, 0.8333, 0.2574], ["H", 0.6667, 0.6667, 0.2574], ["H", 0.6667, 0.1667, 0.2574], ["H", 0.8333, 0.5, 0.2574], ["H", 0.0, 0.8333, 0.2574], ["H", 1.0, 0.3333, 0.2574], ["O", 0.7673, 0.3633, 0.6895], ["O", 0.0203, 0.497, 0.6393], ["O", 0.2621, 0.769, 0.8044], ["O", 0.4811, 0.1713, 0.8705], ["O", 0.2927, 0.9256, 0.9042], ["Hf", 0.3361, 0.319, 0.6631], ["O", 0.4293, 0.8398, 0.6985], ["O", 0.1351, 0.7747, 0.7558], ["O", 0.3334, 0.6618, 0.9601], ["O", 0.0459, 0.2474, 0.9101], ["O", 0.8218, 0.1748, 0.6386], ["Hf", 0.8454, 0.126, 0.8332], ["O", 0.9987, 0.0319, 0.6379], ["O", 0.1926, 0.7644, 0.8581], ["Hf", 0.0561, 0.3329, 0.7886], ["O", 0.3732, 0.6781, 0.6383], ["La", 0.5353, 0.288, 0.732], ["Hf", 0.5869, 0.9856, 0.7252], ["Hf", 0.8456, 0.8269, 0.9356], ["O", 0.6541, 0.7828, 0.9607], ["Hf", 0.1167, 0.4308, 0.6668], ["O", 0.114, 0.8975, 0.804], ["O", 0.7854, 0.2712, 0.8443], ["O", 0.2941, 0.2324, 0.9084], ["O", 0.5792, 0.7008, 0.6909], ["O", 0.1522, 0.3277, 0.96], ["O", 0.3049, 0.5665, 0.8497], ["O", 0.2738, 0.443, 0.7939], ["Hf", 0.3682, 0.9867, 0.8522], ["La", 0.7461, 0.374, 0.8012], ["O", 0.3289, 0.6244, 0.7411], ["O", 0.2564, 0.4023, 0.6926], ["La", 0.7269, 0.7487, 0.7944], ["Hf", 0.4292, 0.5408, 0.7218], ["O", 0.4766, 0.4807, 0.9601], ["O", 0.9019, 0.6961, 0.9089], ["Hf", 0.4871, 0.6319, 0.9374], ["O", 0.7633, 0.0497, 0.8712], ["O", 0.6973, 0.1861, 0.7364], ["Hf", 0.2451, 0.7306, 0.7231], ["O", 0.5478, 0.3704, 0.7844], ["O", 0.4895, 0.4715, 0.6383], ["O", 0.6971, 0.872, 0.6401], ["Hf", 0.6698, 0.1903, 0.6634], ["La", 0.6864, 0.5272, 0.6665], ["O", 0.6834, 0.358, 0.96], ["O", 0.5015, 0.1259, 0.6914], ["O", 0.6895, 0.4575, 0.8483], ["O", 0.8601, 0.6752, 0.6372], ["O", 0.9436, 0.7156, 0.8542], ["Hf", 0.6809, 0.2981, 0.8747], ["Hf", 0.5153, 0.8136, 0.6634], ["Hf", 0.3305, 0.6331, 0.8086], ["Hf", 0.3152, 0.0167, 0.6698], ["O", 0.0544, 0.507, 0.8068], ["Hf", 0.7579, 0.7949, 0.7206], ["O", 0.4917, 0.4044, 0.6948], ["O", 0.0255, 0.3291, 0.7474], ["O", 0.7763, 0.9493, 0.9163], ["Hf", 0.1381, 0.1519, 0.9367], ["O", 0.4653, 0.9966, 0.9594], ["O", 0.4686, 0.8699, 0.8611], ["Hf", 0.305, 0.6899, 0.8808], ["O", 0.4107, 0.9227, 0.7485], ["O", 0.8494, 0.2115, 0.7952], ["Hf", 0.9266, 0.6568, 0.7473], ["O", 0.8339, 0.1676, 0.9586], ["O", 0.6827, 0.9004, 0.743], ["O", 0.2982, 0.5132, 0.9074], ["Hf", 0.0593, 0.6967, 0.8187], ["Hf", 0.1084, 0.448, 0.9308], ["Hf", 0.0904, 0.8448, 0.8876], ["O", 0.1943, 0.6121, 0.6855], ["O", 0.0004, 0.501, 0.961], ["Hf", 0.8823, 0.3559, 0.7234], ["O", 0.9152, 0.3888, 0.9121], ["La", 0.032, 0.6882, 0.6695], ["O", 0.2484, 0.1418, 0.6894], ["O", 0.6494, 0.6813, 0.9086], ["O", 0.6817, 0.0201, 0.6844], ["Hf", 0.3459, 0.3006, 0.7857], ["O", 0.2868, 0.1477, 0.9619], ["O", 0.1927, 0.8665, 0.6396], ["O", 0.4241, 0.044, 0.8133], ["O", 0.0192, 0.5707, 0.7216], ["O", 0.0355, 0.9633, 0.912], ["O", 0.2861, 0.2293, 0.8263], ["O", 0.1705, 0.9966, 0.8575], ["O", 0.1634, 0.6485, 0.9129], ["La", 0.474, 0.1996, 0.9302], ["O", 0.8847, 0.6265, 0.7938], ["Hf", 0.8625, 0.0388, 0.6623], ["O", 0.9756, 0.988, 0.9623], ["Hf", 0.7523, 0.62, 0.8744], ["O", 0.9047, 0.9755, 0.6997], ["O", 0.1895, 0.3417, 0.6384], ["Hf", 0.8254, 0.1559, 0.9178], ["O", 0.5241, 0.7343, 0.8027], ["O", 0.8354, 0.6634, 0.9613], ["O", 0.0475, 0.2302, 0.8371], ["O", 0.6072, 0.6148, 0.7437], ["O", 0.6908, 0.4426, 0.9042], ["Hf", 0.2979, 0.9452, 0.7788], ["Hf", 0.6383, 0.8535, 0.8825], ["O", 0.342, 0.1674, 0.6383], ["La", 0.2473, 0.3274, 0.8698], ["O", 0.9672, 0.2701, 0.6902], ["Hf", 0.3125, 0.8265, 0.9398], ["O", 0.7932, 0.4424, 0.7504], ["O", 0.322, 0.1257, 0.7638], ["O", 0.6575, 0.1694, 0.9085], ["O", 0.3423, 0.3567, 0.7436], ["O", 0.88, 0.9678, 0.8191], ["O", 0.6846, 0.7396, 0.8555], ["O", 0.1085, 0.1698, 0.7822], ["O", 0.1993, 0.8653, 0.6977], ["O", 0.8802, 0.8137, 0.7547], ["Hf", 0.0922, 0.0552, 0.8194], ["O", 0.5009, 0.9994, 0.6419], ["Hf", 0.8403, 0.5049, 0.9371], ["La", 0.1115, 0.1792, 0.7242], ["O", 0.846, 0.6735, 0.7066], ["O", 0.656, 0.323, 0.6371], ["O", 0.4664, 0.7846, 0.9109], ["O", 0.1636, 0.8163, 0.9621]]}, "definitions": "The barrier for holes is the channel's valence edge less the insulator's, and that for electrons is the insulator's conduction edge less the channel's. By our own rule, the glass's valence edge passes over one filled level for every 20 anions, which in oxides usually puts it 0.2 to 0.7 eV under the highest, and with nitrogen can put it further. Its conduction edge passes over up to as many empty levels that are spread over fewer than ten atoms.", "run_times": ["r²SCAN and HSE06 on the channel's crystal (4 atoms): 11 s on 16 vCPUs (Intel Xeon).", "melt, quench and vibrations of the glass with PET-MAD, 6 runs (87 atoms): 775 to 842 s each on 4 vCPUs (Intel Xeon).", "r²SCAN relaxation of the glass in the DFT code, 6 runs (87 atoms): 113 to 552 s each on 16 vCPUs (AMD EPYC, Intel Xeon).", "levels of the glass in the DFT code, once with HSE06 and twice with dielectric-dependent PBE0, 6 runs (87 atoms): 281 to 565 s each on 16 vCPUs (AMD EPYC).", "melt and quench of the insulator on the channel with PET-MAD, 10 runs (293 atoms): 813 to 1,729 s each on 16 vCPUs (AMD EPYC, Intel Xeon).", "r²SCAN relaxation of the stack in the DFT code, 10 runs (383 atoms): 530 to 1,262 s each on 16 vCPUs (AMD EPYC, Intel Xeon)."]}